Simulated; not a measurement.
{"formula": "Y2Ga3Al3", "space_group": "Pmmm", "property": "plasma frequency and Fermi velocity", "method": {"name": "r²SCAN", "program": "The DFT code and BoltzTraP2 26.3.1", "known_error": "In our tests on 28 metals, its plasma frequencies missed the measured ones by 13% in the median and were mostly too high, most of all in the magnets Fe and FeSn, at 1.7 and 2.6 times the measured."}, "notes": ["BoltzTraP2 interpolated the bands from 1518 irreducible k-points. The sums over the Fermi surface are at 300 K, without spin–orbit coupling. The plasma frequency is Drude's, unscreened. All electrons are taken to have one mean free path λ, which isn't calculated. Correlations that make electrons heavier are left out."], "values": {"plasma_frequency_eV": 6.08, "rms_fermi_velocity_1e5_m_per_s": 8.66, "resistivity_times_mean_free_path_1e-16_ohm_m2": 12.7, "lowest_plasma_frequency_eV": 5.97, "highest_plasma_frequency_eV": 6.21, "resistivity_times_mean_free_path_along_best_axis_1e-16_ohm_m2": 11.8, "resistivity_times_mean_free_path_along_worst_axis_1e-16_ohm_m2": 13.3}, "structure": {"cell": {"a": 4.248, "b": 4.268, "c": 8.4}, "sites": [["Y", "2q", 0, 0, 0.2471], ["Ga", "1b", 0.5, 0, 0], ["Ga", "1d", 0.5, 0, 0.5], ["Ga", "1e", 0, 0.5, 0], ["Al", "1g", 0, 0.5, 0.5], ["Al", "2t", 0.5, 0.5, 0.2538]], "relaxed_in": "r²SCAN", "starting_structure": "a calculated one from the Alexandria database"}, "ground_state": {"method": "r²SCAN", "program": "dft", "energy_above_hull_meV_per_atom": 72, "magnetic_order": "none"}, "notes_on_the_results": {"notes": ["The plasma frequency is 6.21 eV along b, 6.05 along c and 5.97 along a, with a root mean square of 6.08. On their own k-mesh, these sums have 0.36 states per eV and atom at the Fermi level.", "The resistivity times λ is 11.8 × 10⁻¹⁶ Ω m² along b, 13.0 along a and 13.3 along c, with a harmonic mean of 12.7."]}, "run_times": {"this_property": ["r²SCAN single point with band energies (8 atoms, 294 k-points, bands at 100 k-points): 14 s on 4 vCPUs (AMD EPYC).", "r²SCAN single point with band energies, 6 runs (8 atoms, 294 k-points): from 8 s (bands at 245 k-points) to 13 s (bands at 1,518 k-points) on 16 vCPUs (AMD EPYC), summing to 58 s.", "BoltzTraP2, band interpolation and Boltzmann transport, 4 runs (8 atoms, 4 bands): from 9 s (100 irreducible k-points) to 22 s (1,518 irreducible k-points) on 4 vCPUs (AMD EPYC), summing to 52 s.", "Together these used 20 vCPU-minutes."]}}